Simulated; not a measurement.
{"formula": "Fe2P3Se", "space_group": "Pm", "property": "plasma frequency and Fermi velocity", "method": {"name": "r²SCAN", "program": "The DFT code and BoltzTraP2 26.3.1", "known_error": "In our tests on 28 metals, its plasma frequencies missed the measured ones by 13% in the median and were mostly too high, most of all in the magnets Fe and FeSn, at 1.7 and 2.6 times the measured."}, "notes": ["BoltzTraP2 interpolated the bands from 660 irreducible k-points. The sums over the Fermi surface are at 300 K, without spin–orbit coupling. The plasma frequency is Drude's, unscreened. All electrons are taken to have one mean free path λ, which isn't calculated. Correlations that make electrons heavier are left out.", "These are the figures of the magnetic order that is given, and can change much with that order.", "The remaining notes are on the crystal's structure and ground state.", "r²SCAN can give a metal moments that are too large, or that the real one lacks, and can choose the wrong order."], "structure": {"cell": {"a": 4.899, "b": 2.954, "c": 5.69, "beta": 90.32}, "sites": [["Fe", "1a", 0, 0, 0], ["Fe", "1b", 0.4873, 0.5, 0.5105], ["P", "1a", 0.1655, 0, 0.3773], ["P", "1a", 0.8159, 0, 0.6322], ["P", "1b", 0.2984, 0.5, 0.859], ["Se", "1b", 0.6645, 0.5, 0.1313]], "relaxed_in": "r²SCAN", "starting_structure": "a calculated one from the Open Quantum Materials Database"}, "values": {"plasma_frequency_eV": 2.05, "rms_fermi_velocity_1e5_m_per_s": 3.66, "resistivity_times_mean_free_path_1e-16_ohm_m2": 43.7, "lowest_plasma_frequency_eV": 1.22, "highest_plasma_frequency_eV": 2.99, "resistivity_times_mean_free_path_along_best_axis_1e-16_ohm_m2": 21.0, "resistivity_times_mean_free_path_along_worst_axis_1e-16_ohm_m2": 114, "spin_polarisation_of_current_percent": 7}, "ground_state": {"method": "r²SCAN", "program": "dft", "energy_above_hull_meV_per_atom": 75, "magnetic_order": "ferrimagnetic"}, "notes_on_the_results": {"notes": ["The plasma frequency is 2.99 eV along b, 1.48 at 5° from [10−1] and 1.22 at 3° from [101], with a root mean square of 2.05.", "The resistivity times λ is 21.0 × 10⁻¹⁶ Ω m² along b, 81.0 at 10° from [10−1] and 114 along [101], with a harmonic mean of 43.7.", "The mean plasma frequency is 1.50 eV for the majority spin and 1.40 eV for the minority spin, which add in squares. In these sums the two spins have 0.08 and 0.08 states per eV and atom, with root-mean-square velocities of 3.76 and 3.54 × 10⁵ m/s. With one relaxation time, the current's spin polarisation is 7%, in favour of the majority spin."]}, "run_times": {"this_property": ["r²SCAN single point with band energies, 3 runs (6 atoms, 1,008 k-points, spin-polarised): from 15 s (bands at 237 k-points) to 25 s (bands at 660 k-points) on 16 vCPUs (AMD EPYC), summing to 61 s.", "BoltzTraP2, band interpolation and Boltzmann transport, 2 runs (6 atoms, 5 bands): 3 s (237 irreducible k-points) and 5 s (660 irreducible k-points) on 4 vCPUs (AMD EPYC).", "Together these used 17 vCPU-minutes."]}}